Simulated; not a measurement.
{"material": "amorphous SiO₂/largely crystalline HfO₂ with an oxide layer of 75% Li and 25% Na", "family": "dipole layers between amorphous silica and largely crystalline hafnia", "design": {"dopant": "Li", "codopant": "Na", "share": 25}, "added_cations_1e14_per_cm2": {"Li": 5.44, "Na": 1.81}, "method": "Learned potentials made this structure. NEP89 quenched the two films, and PET-MAD relaxed them, and then, with every mass set to 25 u, melted the middle of the stack at 5000 K, held it at 3200 K for 4.5 ps, cooled it to 1400 K in 9 ps and then to 100 K, and relaxed it. r²SCAN at 500 eV (PAW, Γ point, dipole correction) then relaxed it for up to 12 steps, towards 0.12 eV/Å. Atoms tagged 0 stayed where the potentials put them, and those tagged 2 moved as one body. The undoped stacks' and crystalline oxides' values were calculated beforehand in the DFT code, with the same PAW files. A threshold shift is the vacuum step of a blank, which is the same stack with a layer of HfO₂, less this stack's.", "check_against_measurements": "This method missed its check: for six elements, differences between mean shifts were 0.32 V off, where 0.25 was allowed and predicting no change gives 0.44. That supports a large change's direction, and not its size. The other quantities are unchecked. No measured shift was compared for Li. No measured shift was compared for Na.", "limits": "There is no silicon channel, gate metal or fixed charge, and the layer was put at the interface by hand. The potentials have no explicit long-range electrostatics. PET-MAD's energies favour large dipoles more than r²SCAN's do, so it probably exaggerates differences between layers. The slab's free faces can set its gap. The melt's height is fixed by an assumed volume for each oxide, which the added thickness mostly repeats.", "note": "This is one small glass. Its step scatters from glass to glass by 0.6 to 1.2 V, depending on the layer, so only the mean of many is a prediction. A state's shares are as the DFT code divides it among the atoms, and another division would give other shares.", "zero_of_the_shifts": "The blank only adds HfO₂ to HfO₂, which should shift nothing, yet its vacuum step lies 0.26 ± 0.05 V from that of the stack with no layer, for an unknown cause. So the zero of these shifts is unsure by about that much, and those from the blank were mostly more negative than the measured ones.", "threshold_shift_of_all_cells_V": {"mean": -1.028, "standard_error": 0.078, "cells": 127, "mean_from_the_stack_with_no_layer": -0.762}, "r2SCAN": {"vacuum_step_hafnia_less_silica_eV": -0.42, "slab_gap_eV": 3.996, "highest_filled_state_shares": {"Si": 0.0, "O": 0.96, "Hf": 0.04, "Li": 0.0, "Na": 0.0}, "lowest_empty_state_shares": {"Si": 0.1, "O": 0.5, "Hf": 0.19, "Li": 0.1, "Na": 0.11}, "threshold_shift_V": -1.207, "largest_force_left_eV_per_angstrom": 0.077, "dopants": {"Li": {"effective_coordination_number": 3.22, "oxygen_bond_angstrom": 2.006, "share_of_its_oxygens_on_Si": 0.74, "share_of_its_oxygens_on_Hf": 0.53}, "Na": {"effective_coordination_number": 3.83, "oxygen_bond_angstrom": 2.326, "share_of_its_oxygens_on_Si": 0.29, "share_of_its_oxygens_on_Hf": 0.71}}, "Si_O_Si_bridges": 43, "oxygens_on_one_Si": 11, "O_O_bonds": 0}, "structure_from_the_learned_potentials": {"cell_angstrom": [10.5, 10.5, 28.0], "elements": "Si Si O O Si O O Si O Si Si Si O O O O Si Si O O O O Si O O O O O Si O Si O O O O O Si O Si O Si O O O O O O O O O Si O Si Si Si Si O Si O O O O O Si Si O O O O O O Si O O O O O O Hf O O O O O Hf O O Hf O Hf O O Hf O O O Hf Hf O Hf Hf O O Hf O O O O Hf Hf O Hf Hf Hf O O O O Hf O O O O O O O Hf O Hf Hf O O Hf O O O O Hf Hf Hf O Hf O O Li Li O Li Na O Li Na Li Li O O", "tags": "100111101110010111010010101001011010100111000111111010001110000100111010112212212112222221111121121222211212222121211112221111112122212121211122111111111111", "positions_angstrom": [[1.884, 5.984, 15.438], [10.06, 7.42, 6.47], [2.42, 7.739, 7.608], [3.241, 8.124, 10.006], [9.208, 1.445, 13.08], [0.614, 3.388, 9.705], [6.419, 5.559, 10.185], [6.4, 3.985, 7.016], [5.135, 10.059, 10.402], [8.595, 9.51, 15.378], [6.472, 2.173, 12.056], [7.18, 6.887, 6.163], [9.618, 8.591, 7.521], [8.132, 8.829, 16.777], [2.889, 2.609, 8.532], [0.79, 7.0, 10.17], [10.017, 3.595, 10.93], [7.809, 4.964, 9.607], [6.654, 5.325, 6.073], [10.29, 5.069, 11.627], [2.307, 5.9, 5.812], [6.117, 7.909, 5.433], [5.314, 4.954, 11.193], [0.992, 3.598, 7.006], [4.155, 4.168, 10.226], [8.722, 7.001, 5.604], [8.017, 5.631, 16.759], [6.251, 1.048, 8.58], [8.091, 9.01, 7.886], [0.596, 4.971, 15.645], [3.432, 8.661, 8.458], [0.987, 9.561, 10.298], [9.166, 10.364, 12.602], [0.709, 1.144, 8.454], [8.486, 3.723, 10.406], [4.889, 4.062, 7.586], [9.935, 6.53, 10.908], [2.571, 5.163, 8.287], [4.986, 8.916, 6.058], [8.298, 8.467, 14.154], [1.737, 0.232, 9.501], [6.969, 8.891, 11.884], [0.806, 8.001, 5.566], [0.138, 6.085, 7.23], [6.625, 2.439, 6.435], [4.87, 1.642, 12.01], [7.13, 1.27, 10.882], [4.719, 6.092, 12.108], [4.998, 1.34, 14.77], [8.857, 6.192, 9.725], [1.745, 8.159, 10.795], [2.778, 10.134, 8.451], [8.381, 8.879, 12.551], [1.266, 2.675, 8.341], [3.678, 4.028, 8.652], [6.469, 0.862, 6.955], [9.408, 7.682, 11.94], [4.156, 0.224, 11.539], [6.086, 3.758, 11.996], [7.447, 4.266, 8.215], [7.717, 10.283, 6.899], [4.834, 8.659, 7.664], [3.55, 8.438, 5.371], [6.601, 0.123, 9.88], [1.484, 5.181, 7.061], [7.299, 7.582, 7.649], [10.044, 2.336, 11.935], [7.704, 9.532, 9.377], [7.652, 2.066, 13.166], [5.354, 0.035, 6.03], [2.776, 0.838, 10.746], [2.321, 7.546, 5.993], [2.209, 0.984, 14.624], [10.028, 1.706, 14.44], [3.638, 4.36, 22.578], [6.083, 7.854, 22.626], [8.123, 0.783, 18.857], [6.403, 6.102, 20.813], [7.52, 0.854, 21.093], [4.936, 8.023, 18.562], [3.682, 6.099, 20.617], [1.385, 7.531, 15.363], [2.426, 8.001, 18.77], [8.937, 9.602, 20.616], [7.52, 4.353, 21.099], [8.891, 7.855, 22.574], [3.637, 0.855, 22.568], [2.272, 7.851, 21.095], [6.078, 0.85, 22.618], [1.171, 4.049, 17.436], [4.937, 4.473, 18.815], [10.252, 9.69, 15.334], [8.956, 9.428, 18.519], [2.938, 5.504, 14.358], [8.885, 0.856, 22.57], [5.193, 0.997, 18.284], [1.22, 8.458, 17.223], [10.185, 6.102, 22.202], [7.617, 4.356, 19.005], [2.272, 4.354, 21.1], [4.936, 9.6, 22.197], [6.402, 2.604, 20.811], [1.157, 9.603, 20.815], [6.313, 4.457, 17.35], [10.195, 7.576, 18.174], [6.082, 4.349, 22.629], [2.386, 2.553, 16.905], [8.93, 2.608, 20.617], [4.934, 6.101, 22.205], [2.268, 0.854, 21.098], [3.681, 2.61, 20.619], [8.871, 6.116, 18.493], [7.523, 7.852, 21.099], [3.8, 2.59, 18.446], [1.152, 6.102, 20.808], [10.103, 4.471, 18.595], [0.178, 10.145, 17.76], [7.736, 7.781, 19.031], [8.839, 2.678, 18.442], [8.889, 4.36, 22.575], [3.684, 9.6, 20.613], [1.151, 2.603, 20.808], [2.726, 0.861, 19.018], [5.119, 9.811, 16.387], [2.424, 4.224, 18.996], [10.356, 2.385, 17.166], [0.686, 0.962, 15.909], [5.264, 6.091, 16.793], [10.184, 9.602, 22.204], [3.968, 6.281, 18.424], [0.833, 7.85, 22.625], [0.828, 0.854, 22.627], [4.934, 2.603, 22.204], [2.436, 5.872, 17.013], [0.832, 4.35, 22.625], [5.031, 3.031, 16.693], [3.641, 7.853, 22.567], [3.988, 9.801, 18.322], [10.182, 2.603, 22.202], [3.787, 10.342, 14.836], [2.616, 9.841, 16.634], [6.157, 1.191, 16.393], [6.408, 9.601, 20.805], [8.931, 6.104, 20.617], [2.939, 6.44, 12.736], [0.735, 8.48, 13.785], [1.896, 7.951, 12.35], [3.333, 2.636, 11.096], [5.108, 6.186, 14.488], [3.966, 9.809, 12.836], [9.258, 5.222, 15.441], [3.478, 3.098, 14.948], [5.436, 7.969, 11.492], [6.39, 7.895, 17.321], [7.521, 2.734, 16.959], [7.746, 0.376, 15.392]]}, "structure_after_r2SCAN": {"cell_angstrom": [10.5, 10.5, 28.0], "elements": "Si Si O O Si O O Si O Si Si Si O O O O Si Si O O O O Si O O O O O Si O Si O O O O O Si O Si O Si O O O O O O O O O Si O Si Si Si Si O Si O O O O O Si Si O O O O O O Si O O O O O O Hf O O O O O Hf O O Hf O Hf O O Hf O O O Hf Hf O Hf Hf O O Hf O O O O Hf Hf O Hf Hf Hf O O O O Hf O O O O O O O Hf O Hf Hf O O Hf O O O O Hf Hf Hf O Hf O O Li Li O Li Na O Li Na Li Li O O", "tags": "100111101110010111010010101001011010100111000111111010001110000100111010112212212112222221111121121222211212222121211112221111112122212121211122111111111111", "positions_angstrom": [[1.493, 5.441, 15.091], [10.06, 7.42, 6.47], [2.42, 7.739, 7.608], [3.226, 8.09, 9.993], [9.108, 1.416, 12.995], [0.584, 3.385, 9.703], [6.4, 5.545, 10.209], [6.4, 3.985, 7.016], [4.981, 10.155, 10.186], [8.299, 9.176, 15.031], [6.368, 2.186, 12.036], [7.18, 6.887, 6.163], [9.618, 8.591, 7.521], [7.86, 8.385, 16.376], [2.889, 2.609, 8.532], [0.768, 6.992, 10.05], [9.982, 3.622, 10.924], [7.775, 4.95, 9.604], [6.654, 5.325, 6.073], [10.248, 5.133, 11.557], [2.307, 5.9, 5.812], [6.117, 7.909, 5.433], [5.258, 4.976, 11.192], [0.992, 3.598, 7.006], [4.131, 4.176, 10.217], [8.722, 7.001, 5.604], [7.715, 5.06, 16.401], [6.251, 1.048, 8.58], [8.091, 9.01, 7.886], [0.28, 4.356, 15.315], [3.432, 8.661, 8.458], [0.977, 9.529, 10.267], [9.039, 10.395, 12.379], [0.709, 1.144, 8.454], [8.441, 3.734, 10.434], [4.889, 4.062, 7.586], [9.892, 6.553, 10.76], [2.571, 5.163, 8.287], [4.986, 8.916, 6.058], [7.868, 8.36, 13.68], [1.701, 0.218, 9.473], [6.837, 9.251, 11.446], [0.806, 8.001, 5.566], [0.138, 6.085, 7.23], [6.625, 2.439, 6.435], [4.766, 1.622, 11.986], [7.028, 1.348, 10.842], [4.606, 6.121, 12.06], [4.71, 0.84, 14.547], [8.835, 6.16, 9.593], [1.717, 8.122, 10.741], [2.778, 10.134, 8.451], [8.223, 8.971, 12.204], [1.266, 2.675, 8.341], [3.678, 4.028, 8.652], [6.469, 0.862, 6.955], [9.264, 7.78, 11.64], [4.076, 0.234, 11.394], [5.958, 3.775, 12.057], [7.447, 4.266, 8.215], [7.717, 10.283, 6.899], [4.834, 8.659, 7.664], [3.55, 8.438, 5.371], [6.595, 0.044, 9.951], [1.484, 5.181, 7.061], [7.299, 7.582, 7.649], [9.992, 2.386, 11.957], [7.818, 9.614, 9.331], [7.569, 2.091, 13.141], [5.354, 0.035, 6.03], [2.67, 0.883, 10.712], [2.321, 7.546, 5.993], [1.953, 0.426, 14.333], [9.867, 1.516, 14.397], [3.326, 3.849, 22.236], [5.772, 7.343, 22.284], [7.803, 0.261, 18.482], [6.091, 5.591, 20.472], [7.208, 0.343, 20.752], [4.61, 7.502, 18.272], [3.37, 5.588, 20.276], [0.944, 6.972, 15.017], [2.115, 7.456, 18.476], [8.625, 9.091, 20.275], [7.209, 3.842, 20.758], [8.579, 7.343, 22.233], [3.325, 0.344, 22.227], [1.96, 7.34, 20.754], [5.766, 0.338, 22.277], [0.855, 3.524, 17.127], [4.631, 3.968, 18.514], [9.942, 9.326, 14.919], [8.66, 8.904, 18.162], [2.598, 5.024, 14.022], [8.573, 0.345, 22.228], [4.879, 0.479, 18.014], [0.941, 7.842, 16.904], [9.873, 5.591, 21.861], [7.299, 3.861, 18.679], [1.96, 3.842, 20.758], [4.625, 9.089, 21.856], [6.09, 2.093, 20.47], [0.845, 9.092, 20.474], [5.995, 3.963, 17.043], [9.88, 7.049, 17.842], [5.77, 3.838, 22.288], [2.081, 2.023, 16.566], [8.619, 2.096, 20.276], [4.622, 5.59, 21.864], [1.956, 0.343, 20.756], [3.37, 2.099, 20.277], [8.535, 5.604, 18.123], [7.211, 7.341, 20.758], [3.496, 2.077, 18.13], [0.841, 5.59, 20.467], [9.779, 3.979, 18.238], [-0.088, 9.559, 17.397], [7.42, 7.286, 18.658], [8.524, 2.171, 18.141], [8.577, 3.849, 22.234], [3.373, 9.089, 20.271], [0.84, 2.092, 20.466], [2.399, 0.347, 18.668], [4.864, 9.283, 16.106], [2.131, 3.736, 18.642], [10.113, 1.808, 17.024], [0.508, 0.451, 15.73], [4.938, 5.596, 16.499], [9.872, 9.09, 21.863], [3.638, 5.763, 18.109], [0.522, 7.339, 22.284], [0.516, 0.343, 22.285], [4.622, 2.091, 21.863], [2.065, 5.42, 16.674], [0.52, 3.839, 22.284], [4.73, 2.514, 16.419], [3.329, 7.342, 22.226], [3.677, 9.275, 18.032], [9.871, 2.092, 21.861], [3.543, 9.826, 14.546], [2.333, 9.248, 16.307], [5.872, 0.706, 16.158], [6.096, 9.09, 20.464], [8.619, 5.593, 20.275], [2.722, 6.203, 12.565], [0.431, 8.155, 13.597], [1.796, 7.824, 12.292], [3.258, 2.66, 11.054], [4.808, 5.706, 14.3], [3.93, 9.599, 12.512], [8.866, 3.915, 15.262], [3.157, 2.566, 14.619], [5.123, 8.175, 11.523], [6.033, 7.469, 16.984], [7.256, 2.289, 16.615], [7.492, 0.055, 15.13]]}, "run_times": ["melt and quench of 2 cells with the learned potential PET-MAD, 64 runs (156 atoms): 2,222 to 4,991 s each on 4 vCPUs (AMD EPYC, Intel Xeon).", "r²SCAN relaxation, 127 runs (156 atoms): 95 to 758 s each on 16 vCPUs (AMD EPYC, Intel Xeon).", "HSE06 single point, 4 runs (156 atoms): 324 to 595 s each on 16 vCPUs (AMD EPYC, Intel Xeon)."]}